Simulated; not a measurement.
{"title": "The binding of Cl–F pairs in Cu", "host": {"structure": "face-centred cubic", "space_group": "Fm-3m (225)", "sites_in_the_supercell": 108, "its_shortest_side_Å": 10.7}, "method": "Plane-wave PAW DFT in VASP 6.6.1, at 0 K and with no zero-point energy, in one periodic supercell of the ideal crystal. The learned potential PET-MAD proposed starts, and r²SCAN relaxed them. PBEsol and RPBE are single points on those structures, scaled to each one's own volume, and might themselves prefer others. All three share r²SCAN's corrections for a denser k-mesh and for elastic images. Relaxations were at a fixed lattice, at 420 eV on a 2×2×2 shifted mesh. The pairs' began shaken, and any symmetry that they nearly ended with was then made exact. The guests' values are from final single points at 500 eV, on a 4×4×4 shifted mesh, with Gaussian smearing of 0.2 eV extrapolated to none. The denser mesh is 6×6×6 shifted, with r²SCAN's density held, so VASP warns of its stress and forces, which aren't used. The potential relaxed 27 placings of the pair, and r²SCAN 4 of those: the nearest few, and the potential's lowest. So a lower form, or a bound one further apart, can have been missed. Sites are compared without the correction for images, with a replaced atom going to the bulk. No run with a guest had spin.", "definitions": "A binding energy is the total energy of the two lone guests' cells, less that of the pair's cell and the perfect one, so it's positive where they attract. It's corrected for each cell's elastic energy with its periodic images, by point dipoles in an anisotropic continuum, from r²SCAN's stresses and stiffness in all three methods. Each guest is on the site that r²SCAN found lowest for it alone, of those listed as tried, and may shift in a pair. Only the lowest place of each sort is given, and another, such as a second kind of void, can lie within 0.03 eV. The host lacks only the atoms that the guests replace. No further vacancy, antisite or third guest takes part, and nothing precipitates, though any of those may lie far lower. Spins are collinear, with no spin–orbit coupling. A relaxation volume is that by which the free crystal would swell, and a moment is that in the atom's own sphere. A guest's neighbours are the host's atoms up to 0.35 Å beyond its nearest. A lone guest's offset of under 0.1 Å from its site may only be left from a shaken start.", "lab_check": "Pairs of two substitutional guests narrowly missed one of our marks against measurements. For five first-neighbour pairs of In in Cu and Ag, measured by perturbed angular correlation (tabulated by Baumvol et al., Phys. Rev. B 22, 5115), r²SCAN's mean error is 0.032 eV, or 29% of their mean binding, where the mark was 30%. But its mean error in their differences is 78% of the mean difference, where the mark was 70%. The sign is right in those five, and in five of six others of In in Ag (measured by Sternik and Królas). The sixth, In–Mn, attracts in the lab, while r²SCAN finds next to no binding. No other host, and no non-metal guest, was checked.", "known_errors": "The cell's size is probably the largest error. Going from 108 to 256 atoms moved r²SCAN's binding energy of the closest pair by 0.004 eV (2%) for Al–Al in Cu and 0.005 (10%) for Cu–Cu in Al, but by 0.08 (48%) for Ti–O in Al, whose greatest fell by 0.06 (60%). So one of under about 0.1 eV may be the cell's, even where the methods agree. Relaxing at the coarser settings can leave 0.02 eV, which is 20% of a weak binding of 0.1 eV. In five cases, denser meshes moved r²SCAN's by up to 0.024 eV (at most 14% of a case's largest), and the other two methods', with the shared correction, by up to 0.04 (at most 42%). In two, a higher cutoff with harder datasets moved them by up to 0.008 eV (5%). Those tests moved a lone guest's relaxation volume by up to 1.3 Å³ (20%). A harder search with the same potential, from another seed, found no lower pair in 6 of 6 cases. All these tests were in Al or Cu, but for one of the self-consistent mesh in Mo. Halving the smearing moves a binding energy by 0.005 eV on average (5% of a weak one), and by up to 0.025. No second code has repeated these values.", "host's_volume_per_atom_Å³": {"r²SCAN": 11.39, "PBEsol": 11.31, "RPBE": 12.41}, "lone_guests_in_r²SCAN": {"Cl": {"site": "in place of Cu", "other_sites_tried_eV_above_it": {"between the sites": 2.42}, "neighbours_Å": "2 Cu at 2.59, 3 Cu at 2.60, 2 Cu at 2.62, 2 Cu at 2.63, 1 Cu at 2.64, 2 Cu at 2.65", "off_its_site_Å": 0.04, "Bader_charge": -0.61, "relaxation_volume_Å³": 8.8, "principal_elastic_dipoles_eV": [8.9, 9.0, 9.0]}, "F": {"site": "in place of Cu", "other_sites_tried_eV_above_it": {"between the sites": 0.93}, "neighbours_Å": "1 Cu at 2.26, 2 Cu at 2.35, 1 Cu at 2.45, 2 Cu at 2.49", "off_its_site_Å": 0.36, "Bader_charge": -0.75, "relaxation_volume_Å³": 0.9, "principal_elastic_dipoles_eV": [0.8, 0.9, 1.0]}}, "pairs": [{"distance_Å": 2.67, "binding_energy_eV": {"r²SCAN": 0.825, "PBEsol": 0.718, "RPBE": 0.679}, "of_which_the_corrections_eV": {"for_images": 0.005, "to_the_densest_mesh": 0.014}, "r²SCAN": {"their_sites'_distance_Å": 2.53, "shared_neighbours": 0, "change_in_relaxation_volume_Å³": 0.2, "host's_largest_move_Å": 0.15, "Cl": {"neighbours_Å": "2 Cu at 2.43, 2 Cu at 2.44, 2 Cu at 2.64", "off_its_site_Å": 0.47, "Bader_charge": -0.57}, "F": {"neighbours_Å": "1 Cu at 2.06, 2 Cu at 2.28, 2 Cu at 2.41", "off_its_site_Å": 0.62, "Bader_charge": -0.76}}}, {"distance_Å": 2.83, "binding_energy_eV": {"r²SCAN": 0.414, "PBEsol": 0.336, "RPBE": 0.339}, "of_which_the_corrections_eV": {"for_images": 0.009, "to_the_densest_mesh": 0.0}, "r²SCAN": {"their_sites'_distance_Å": 3.57, "shared_neighbours": 4, "change_in_relaxation_volume_Å³": 0.8, "host's_largest_move_Å": 0.14, "Cl": {"neighbours_Å": "4 Cu at 2.61, 4 Cu at 2.63, 4 Cu at 2.65", "off_its_site_Å": 0.06, "Bader_charge": -0.61}, "F": {"neighbours_Å": "4 Cu at 2.20", "off_its_site_Å": 0.68, "Bader_charge": -0.76}}}, {"distance_Å": 4.86, "binding_energy_eV": {"r²SCAN": -0.007, "PBEsol": -0.015, "RPBE": -0.018}, "of_which_the_corrections_eV": {"for_images": 0.005, "to_the_densest_mesh": -0.002}, "r²SCAN": {"their_sites'_distance_Å": 4.37, "shared_neighbours": 0, "change_in_relaxation_volume_Å³": 0.3, "host's_largest_move_Å": 0.1, "Cl": {"neighbours_Å": "3 Cu at 2.50, 1 Cu at 2.51, 2 Cu at 2.62, 2 Cu at 2.63, 3 Cu at 2.73, 1 Cu at 2.74", "off_its_site_Å": 0.18, "Bader_charge": -0.61}, "F": {"neighbours_Å": "1 Cu at 2.17, 1 Cu at 2.22, 1 Cu at 2.32, 1 Cu at 2.37, 1 Cu at 2.47", "off_its_site_Å": 0.51, "Bader_charge": -0.75}}}], "greatest_binding_energy_of_these_eV": {"r²SCAN": 0.825, "PBEsol": 0.718, "RPBE": 0.679}, "the_methods'_agreement": {"the_closest_form": "attracts in r²SCAN, PBEsol and RPBE", "each_method's_lowest_form": "attracts in r²SCAN, PBEsol and RPBE", "methods_that_prefer_another_form_than_r²SCAN's_by_over_0.02_eV": "none"}, "pairing_constant": {"about": "The number of pairs over the product of the lone guests' numbers, all three counted per host atom, in a dilute solution at equilibrium. It's summed over the listed forms that bind, each by its number of orientations, and has no vibrational or magnetic entropy, so it's good only to an order of magnitude at best. It's less sure where a lone guest rattles on its site, as F does in Cu, whose 24 orientations could as well count as one. The guests may not move fast enough to reach it.", "log10_at_100_°C": {"r²SCAN": 10.8, "PBEsol": 9.4, "RPBE": 8.9}, "log10_at_400_°C": {"r²SCAN": 5.9, "PBEsol": 5.1, "RPBE": 4.8}}, "atoms_near_r²SCAN's_lowest_pair_Å": "Cl 0.00 0.00 0.00; F -1.97 1.80 0.00; Cu -3.33 3.35 0.00; Cu -3.28 1.44 1.84; Cu -3.28 1.44 -1.84; Cu -1.44 3.28 1.82; Cu -1.44 3.28 -1.82; Cu 0.37 1.51 1.88; Cu 0.37 1.51 -1.88; Cu -1.50 -0.38 1.88; Cu -1.50 -0.38 -1.88; Cu -3.29 -0.39 0.00; Cu -1.49 -2.18 0.00; Cu 2.18 1.49 0.00; Cu 0.38 3.29 0.00; Cu 2.18 -0.35 1.83; Cu 2.18 -0.35 -1.83; Cu 0.35 -2.18 1.83; Cu 0.35 -2.18 -1.83; Cu 2.15 -2.15 0.00; Cu -5.05 1.45 0.00; Cu -1.45 5.04 0.00", "doubts": ["Each guest replaces an atom of its own. The two weren't tried in place of a single atom, which may be lower."], "run_times": ["a reference's energy against its size, by r²SCAN in VASP (1 atoms): 138 s on 32 vCPUs (AMD EPYC).", "a reference's energy against its size, by PBEsol in VASP (1 atoms): 50 s on 32 vCPUs (AMD EPYC).", "a reference's energy against its size, by RPBE in VASP (1 atoms): 55 s on 32 vCPUs (AMD EPYC).", "a relaxation by r²SCAN at the quick settings, in VASP, 14 runs (108 to 109 atoms): 539 to 5,282 s each on 32 vCPUs (AMD EPYC, Intel Xeon).", "the strained host, for its stiffness, by r²SCAN in VASP, 6 runs (1 atoms): 391 to 592 s each on 32 vCPUs (AMD EPYC).", "tests of the perfect cell for a distortion and a moment, by r²SCAN in VASP (108 atoms): 4,659 s on 32 vCPUs (AMD EPYC).", "a single point by r²SCAN at the final settings, and on a denser mesh with its density held, in VASP, 11 runs (108 to 109 atoms): 1,331 to 15,468 s each on 32 vCPUs (AMD EPYC, Intel Xeon).", "a search with the learned potential PET-MAD, 8 runs: 39 to 233 s each on 8 vCPUs (AMD EPYC, Intel Xeon).", "a single point by PBEsol at the final settings, in VASP, 6 runs (108 atoms): 366 to 3,864 s each on 32 vCPUs (AMD EPYC, Intel Xeon).", "a single point by RPBE at the final settings, in VASP, 6 runs (108 atoms): 449 to 4,876 s each on 32 vCPUs (AMD EPYC, Intel Xeon)."]}